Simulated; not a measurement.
{"formula": "BaNbF7", "space_group": "Pa-3", "property": "relaxed structure and formation energy", "method": {"name": "r²SCAN", "program": "dft", "known_error": "On oxides and halides in our tests, it missed measured formation enthalpies by 0.07 eV per atom and volumes by 1% on average. Its competing phases and elements may have used any of our builds. Put on one zero, their energies agreed within 0.13 meV per atom in nine of ten, but about one magnetic run in fifty ended in another state."}, "notes": ["A learned potential took the relaxation's first steps, and DFT finished it. No distortion of lower symmetry was looked for, except any that an order of spins or orbitals brings, so the crystal may be unstable against one.", "The hull is built from a list of measured and predicted phases of these elements, in the same method. Most of those were relaxed by a learned potential and then loosely by DFT, which in a few left the potential's cell as it was.", "In our tests the cohesive energies of 22 transition metals missed by 0.4 eV per atom on average, and a compound carries its elements' errors in proportion.", "A label such as Ba1 counts that element's sites, in the structure's order.", "The formation energy is relative to bcc Ba, bcc Nb and F₂ molecules.", "Our list of phases has no other structure of this formula, so none was compared.", "The gap of a halide in r²SCAN is typically 25 to 35% too narrow, by our tests."], "structure": {"cell": {"a": 9.902}, "sites": [["Ba", "4a", 0, 0, 0], ["Ba", "4b", 0.5, 0.5, 0.5], ["Nb", "8c", 0.2231, 0.2231, 0.2231], ["F", "8c", 0.3352, 0.3352, 0.3352], ["F", "24d", 0.0522, 0.117, 0.2555], ["F", "24d", 0.1001, 0.1355, 0.7738]], "relaxed_in": "r²SCAN", "before_relaxation": {"source": "a guess, made by putting other elements into another crystal's structure, and relaxing or resizing it with learned potentials", "space_group": "Pa-3", "cell": {"a": 9.95}, "sites": [["Ba", "4a", 0, 0, 0], ["Ba", "4b", 0.5, 0.5, 0.5], ["Nb", "8c", 0.2236, 0.2236, 0.2236], ["F", "8c", 0.3356, 0.3356, 0.3356], ["F", "24d", 0.0545, 0.1156, 0.2562], ["F", "24d", 0.1006, 0.1377, 0.778]]}}, "values": {"formation_energy_eV_per_atom": -3.753, "energy_above_hull_meV_per_atom": 0, "cohesive_energy_eV_per_atom": 5.38, "band_gap_eV": 5.63, "gap_is_direct": true, "least_direct_gap_eV": 5.63, "density_g_per_cm3": 4.97, "volume_Å3_per_atom": 13.48, "magnetic_order": "none", "dimensions_of_bonding": 3, "is_polar": false, "nearest_neighbours_Å": {"Nb–F": 1.92, "Ba–F": 2.73}, "neighbours": {"Ba1": "12 F (6 at 2.79 and 6 at 2.83 Å) [BaF₁₂ cuboctahedron]", "Ba2": "14 F (6 at 2.73, 2 at 2.83 and 6 at 3.18 Å)", "Nb": "7 F (4 at 1.92 and 3 at 2.02 Å)", "F1": "1 Nb at 1.92 Å and 1 Ba at 2.83 Å", "F2": "1 Nb at 2.02 Å and 2 Ba at 2.73 and 2.83 Å", "F3": "1 Nb at 1.92 Å and 2 Ba at 2.79 and 3.18 Å"}, "shortest_distances_of_other_pairs_Å": {"Ba–Nb": 3.83}, "lowest_mixture_of_other_formulas": [{"formula": "NbF5", "space_group": "C2/m", "share_of_atoms": 0.667, "formation_energy_eV_per_atom": -3.339, "structure_is_from": "the Materials Project"}, {"formula": "BaF2", "space_group": "Fm-3m", "share_of_atoms": 0.333, "formation_energy_eV_per_atom": -4.183, "structure_is_from": "the Materials Project"}], "energy_above_that_mixture_meV_per_atom": -133}, "notes_on_the_results": {"notes": ["Through its 12 F, Ba1 shares faces with 2 Nb, edges with 6 Ba, and corners with 6 Nb. Through its 14 F, Ba2 shares edges with 6 Ba and 6 Nb, and corners with 2 Nb. Through its 7 F, Nb shares a face with 1 Ba, edges with 3 Ba, and corners with 4 Ba.", "The relaxed crystal is itself among the listed phases, one built by analogy with a form of BaTaF₇.", "No moments survive from a start with parallel spins.", "The band gap is direct, at a point near k = (0.39, 0, 0). Here k is in the reciprocal axes of the conventional cell."]}, "run_times": {"relaxation_and_ground_state": ["The learned potential PET-MAD, first guess at the structure, which DFT may not use (72 atoms): 15 s on 4 vCPUs (Intel Xeon).", "r²SCAN single point, 2 runs (72 atoms): 23 s (54 k-points) and 26 s (3×3×3 k-mesh, spin-polarised) on 16 vCPUs (Intel Xeon).", "r²SCAN relaxation (72 atoms, 3×3×3 k-mesh, 5 steps): 18 s on 16 vCPUs (Intel Xeon).", "r²SCAN single point with band energies, 3 runs (72 atoms, 3×3×3 k-mesh): from 16 s (bands at 7 k-points) to 43 s (bands at 20 k-points) on 16 vCPUs (Intel Xeon), summing to 1.7 min.", "Together these used 46 vCPU-minutes."]}}